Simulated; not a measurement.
{"formula": "ZrMo2Mn9", "space_group": "Cm", "property": "orbital make-up of the electronic states", "method": {"name": "r²SCAN, with Löwdin's projections of the states", "program": "our DFT code", "known_error": "In our tests on 61 crystals, our DFT code and VASP agreed within 0.05 eV on a centre and 1 point on a share nine times in ten, but another choice of orbitals often changes a share by 10 to 60% of itself, and typically moves a centre by 0.1 eV, or by 0.3 for an early metal's d and 0.7 for a metal's p."}, "notes": ["Our DFT code projects the states on free atoms' orbitals, made orthogonal by Löwdin's method, and our own script averages over energy, so counts and shares are approximate.", "A shell's centre is the mean energy of the middle 80% of its filled states, over all its element's atoms, and its marks are the means around their 10% and 90% points. Its count includes its share of the bonds, so a formally empty shell has one too.", "Energies are from the Fermi level, and states are counted down to −12 eV, or −17 for Zr 4d and Mo 4d. A shell may have gaps between its marks, so its centre is a mean and needn't be a level. Weight in a distant band can pull a mark far out, and the centre too.", "Densities of states are of both spins, and are converged to about 5%, except beside narrow peaks and in dips. Those at the Fermi level are averaged over about 0.1 eV, so beside a steep edge they take in its tail.", "The rest of the states lies in shells that aren't named, such as most elements' outer s, or in no orbital, as between the atoms. Most metals' empty p shells aren't projected on, so their neighbours' counts and shares take in part of that weight.", "The remaining notes are on the crystal's structure and ground state.", "A non-collinear magnetic order, of which none was calculated, may be lower.", "r²SCAN can give a metal moments that are too large, or that the real one lacks, and can choose the wrong order.", "r²SCAN's large moments on Mn made several metals' volumes over 5% too large in our tests."], "caution": "The crystal's structure or ground state is in some doubt; see the notes after the results.", "structure": {"cell": {"a": 8.4, "b": 5.039, "c": 8.545, "beta": 109.9}, "sites": [["Zr", "2a", 0, 0, 0], ["Mo", "2a", 0.1254, 0, 0.4394], ["Mo", "2a", 0.8316, 0, 0.561], ["Mn", "2a", 0.3372, 0, 0.004], ["Mn", "2a", 0.3751, 0, 0.7351], ["Mn", "2a", 0.4782, 0, 0.5011], ["Mn", "2a", 0.5679, 0, 0.2656], ["Mn", "2a", 0.6617, 0, 0.9984], ["Mn", "4b", 0.1314, 0.2462, 0.7399], ["Mn", "4b", 0.3107, 0.2521, 0.2624]], "relaxed_in": "r²SCAN", "starting_structure": "a calculated one from the Alexandria database"}, "values": {"filled_shells": {"Zr 4d": {"electrons_per_atom": 3.3, "centre_eV": -2.05, "lower_mark_eV": -4.5, "upper_mark_eV": -0.4}, "Mo 4d": {"electrons_per_atom": 5.4, "centre_eV": -2.11, "lower_mark_eV": -4.3, "upper_mark_eV": -0.4}, "Mn 3d": {"electrons_per_atom": 5.7, "centre_eV": -2.82, "lower_mark_eV": -4.4, "upper_mark_eV": -0.8}}, "states_at_the_fermi_level_per_eV_per_atom": 0.64, "mean_states_per_eV_per_atom_in_ranges_from_the_fermi_level": {"−1.5 to 0 eV": 1.01, "−0.3 to 0 eV": 0.86, "0 to 0.3 eV": 0.65, "0 to 1.5 eV": 1.11}, "shares_at_the_fermi_level_percent": {"Mn 3d": 58, "Mo 4d": 23, "Zr 4d": 8, "the rest": 11}, "states_at_the_fermi_level_per_eV_per_atom_of_its_element": {"Zr 4d": 0.61, "Mo 4d": 0.9, "Mn 3d": 0.5}}, "ground_state": {"method": "r²SCAN", "program": "our DFT code", "energy_above_hull_meV_per_atom": 157, "magnetic_order": "ferrimagnetic", "kind_of_order_is_decided_in_this_method": false}, "notes_on_the_results": {"notes": ["Within 1.5 eV of the Fermi level the density of states, per eV and atom and averaged over about 0.1 eV, is highest (1.51) at +0.90 eV. Within 1.5 eV of the Fermi level it is lowest (0.61) at +0.10 eV.", "The remaining notes are on the crystal's structure and ground state.", "The crystal's relaxation began in space group R-3m with 12 atoms in the primitive cell, and didn't keep that symmetry.", "The magnetic order is undecided, since the lowest states are too close to rank with confidence.", "Against the structure on which the magnetic orders were first compared, the lowest one's relaxation strains the crystal by up to 2.2% and shifts atoms by up to 0.19 Å."]}, "run_times": {"this_property": ["Our DFT code, r²SCAN single point with density of states (12 atoms, 9×9×9 k-mesh, 16×16×16 k-mesh for the density of states, spin-polarised): 8.6 min on 16 vCPUs (AMD EPYC)."]}}